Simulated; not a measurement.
{"material": "amorphous SiO₂/largely crystalline HfO₂ with an oxide layer of 75% Ge and 25% In", "family": "dipole layers between amorphous silica and largely crystalline hafnia", "design": {"dopant": "In", "codopant": "Ge", "share": 75}, "added_cations_1e14_per_cm2": {"Ge": 5.44, "In": 1.81}, "method": "Learned potentials made this structure. NEP89 quenched the two films, and PET-MAD relaxed them, and then, with every mass set to 25 u, melted the middle of the stack at 5000 K, held it at 3200 K for 4.5 ps, cooled it to 1400 K in 9 ps and then to 100 K, and relaxed it. r²SCAN at 500 eV (PAW, Γ point, dipole correction) then relaxed it for up to 12 steps, towards 0.12 eV/Å. Atoms tagged 0 stayed where the potentials put them, and those tagged 2 moved as one body. The undoped stacks' and crystalline oxides' values were calculated beforehand in the DFT code, with the same PAW files. A threshold shift is the vacuum step of a blank, which is the same stack with a layer of HfO₂, less this stack's.", "check_against_measurements": "This method missed its check: for six elements, differences between mean shifts were 0.32 V off, where 0.25 was allowed and predicting no change gives 0.44. That supports a large change's direction, and not its size. The other quantities are unchecked. No measured shift was compared for Ge. No measured shift was compared for In.", "limits": "There is no silicon channel, gate metal or fixed charge, and the layer was put at the interface by hand. The potentials have no explicit long-range electrostatics. PET-MAD's energies favour large dipoles more than r²SCAN's do, so it probably exaggerates differences between layers. The slab's free faces can set its gap. The melt's height is fixed by an assumed volume for each oxide, which the added thickness mostly repeats.", "note": "This is one small glass. Its step scatters from glass to glass by 0.6 to 1.2 V, depending on the layer, so only the mean of many is a prediction. A state's shares are as the DFT code divides it among the atoms, and another division would give other shares.", "zero_of_the_shifts": "The blank only adds HfO₂ to HfO₂, which should shift nothing, yet its vacuum step lies 0.26 ± 0.05 V from that of the stack with no layer, for an unknown cause. So the zero of these shifts is unsure by about that much, and those from the blank were mostly more negative than the measured ones. This layer's mean shift is negative from the blank and positive from the stack with no layer, so the calculation doesn't show which way it moves a threshold.", "threshold_shift_of_all_cells_V": {"mean": -0.107, "standard_error": 0.071, "cells": 124, "mean_from_the_stack_with_no_layer": 0.168}, "r2SCAN": {"vacuum_step_hafnia_less_silica_eV": -1.108, "slab_gap_eV": 2.955, "highest_filled_state_shares": {"O": 0.96, "Si": 0.0, "Hf": 0.04, "In": 0.0, "Ge": 0.0}, "lowest_empty_state_shares": {"O": 0.54, "Si": 0.0, "Hf": 0.12, "In": 0.04, "Ge": 0.3}, "threshold_shift_V": -0.32, "largest_force_left_eV_per_angstrom": 0.054, "dopants": {"Ge": {"effective_coordination_number": 3.83, "oxygen_bond_angstrom": 1.751, "share_of_its_oxygens_on_Si": 0.38, "share_of_its_oxygens_on_Hf": 0.57}, "In": {"effective_coordination_number": 4.44, "oxygen_bond_angstrom": 2.094, "share_of_its_oxygens_on_Si": 0.3, "share_of_its_oxygens_on_Hf": 0.9}}, "Si_O_Si_bridges": 40, "oxygens_on_one_Si": 16, "O_O_bonds": 0}, "structure_from_the_learned_potentials": {"cell_angstrom": [10.5, 10.5, 29.0], "elements": "O Si Si Si O O O Si O O O Si Si O Si O Si Si Si O Si O O Si O O O Si Si O O O O O Si O O Si O O Si O O O O Si O O Si O O O O Si O Si O O O Si Si O O Si O O O O O O O O O O O O O O O Hf O O O Hf O O O Hf O O Hf O Hf O O O O Hf O O O Hf O O Hf O O Hf Hf Hf O O O Hf O Hf O O O O O Hf Hf Hf Hf O O O Hf Hf O O Hf O O O Hf Hf Hf O Hf O O O In O O O Ge In Ge O O O O Ge O O O O Ge O O Ge O Ge O", "tags": "00111100000110111001000110100110001110100111110011010100111110001101111012212111111212121221211121122221122121122121221212122111122212221121222111111111111111111111111", "positions_angstrom": [[3.377, 3.662, 5.886], [4.443, 4.417, 6.869], [7.252, 6.686, 8.995], [5.252, 5.119, 15.857], [9.664, 8.927, 11.717], [2.458, 8.427, 11.157], [4.053, 10.207, 8.334], [3.452, 9.07, 7.331], [10.32, 10.194, 5.699], [0.429, 7.787, 6.982], [9.6, 4.135, 7.197], [2.672, 9.886, 11.876], [4.701, 10.309, 9.862], [0.727, 4.237, 5.242], [4.054, 8.104, 13.684], [5.293, 0.794, 14.589], [9.561, 8.625, 10.105], [1.226, 7.245, 8.331], [0.24, 4.218, 8.316], [3.611, 6.119, 9.903], [5.361, 7.169, 6.814], [0.87, 9.965, 8.154], [9.397, 2.346, 5.208], [10.387, 9.651, 13.013], [0.588, 1.42, 9.997], [4.699, 8.564, 6.427], [8.72, 1.688, 10.961], [9.644, 3.925, 5.61], [10.428, 0.563, 8.829], [7.46, 7.35, 12.845], [9.27, 10.074, 9.408], [4.219, 6.012, 6.747], [7.773, 5.666, 7.841], [6.551, 6.678, 5.822], [2.836, 3.472, 14.999], [6.991, 3.231, 10.071], [10.054, 3.766, 9.703], [0.819, 9.331, 6.654], [1.449, 3.626, 15.785], [2.749, 7.837, 8.169], [1.814, 3.294, 6.088], [8.314, 7.716, 9.608], [3.762, 4.856, 15.193], [7.367, 1.98, 15.272], [3.635, 9.566, 13.15], [1.734, 3.922, 12.147], [6.019, 4.172, 6.477], [0.948, 5.666, 8.427], [7.081, 1.788, 10.807], [6.081, 0.716, 10.039], [9.992, 1.498, 7.576], [2.605, 3.319, 13.392], [1.41, 1.772, 5.678], [3.772, 4.493, 9.954], [2.364, 9.515, 6.203], [7.235, 5.285, 6.332], [1.232, 10.379, 12.41], [4.919, 4.228, 11.084], [0.399, 7.853, 9.61], [10.124, 2.505, 10.737], [6.514, 4.475, 10.991], [4.112, 3.984, 8.394], [5.928, 7.349, 8.342], [10.37, 1.303, 5.994], [1.37, 5.47, 12.374], [0.358, 3.021, 12.069], [1.483, 3.366, 7.686], [0.171, 8.463, 14.121], [3.5, 0.358, 10.855], [6.722, 5.874, 10.265], [2.47, 3.815, 10.667], [8.346, 4.826, 5.215], [10.368, 5.82, 18.28], [3.326, 5.24, 21.974], [10.325, 10.489, 21.971], [8.386, 0.805, 20.124], [6.825, 7.767, 21.784], [8.737, 6.929, 20.11], [6.063, 0.007, 17.239], [0.856, 4.175, 17.584], [5.148, 0.955, 20.122], [1.689, 6.371, 20.178], [0.912, 6.272, 15.97], [10.326, 3.766, 23.36], [10.396, 2.516, 18.254], [8.574, 2.472, 23.731], [6.856, 2.142, 18.438], [1.576, 1.102, 22.254], [5.722, 3.802, 16.638], [5.075, 7.724, 23.74], [3.326, 3.764, 23.357], [4.91, 6.526, 16.687], [5.078, 1.101, 22.254], [4.493, 7.1, 12.473], [1.566, 1.078, 20.173], [9.358, 4.249, 16.622], [3.324, 2.513, 21.77], [9.242, 6.262, 16.587], [5.031, 6.253, 20.063], [1.58, 4.912, 23.791], [3.326, 10.486, 21.968], [8.576, 6.358, 22.271], [1.575, 2.472, 23.725], [0.103, 9.447, 19.3], [3.269, 1.918, 19.643], [8.576, 10.169, 23.788], [10.327, 5.242, 21.978], [6.686, 0.119, 19.193], [10.325, 9.021, 23.366], [10.219, 0.814, 19.337], [2.731, 5.412, 17.78], [5.076, 2.471, 23.726], [10.318, 2.517, 21.773], [2.783, 6.965, 16.547], [5.076, 4.911, 23.789], [9.874, 9.702, 15.982], [10.317, 7.768, 21.785], [8.573, 7.726, 23.746], [7.387, 4.642, 19.397], [6.824, 2.515, 21.771], [9.062, 0.428, 17.401], [8.575, 1.105, 22.256], [0.122, 7.508, 19.424], [5.078, 6.353, 22.267], [6.827, 3.764, 23.359], [6.372, 8.627, 18.851], [2.2, 3.54, 19.205], [9.129, 5.956, 14.47], [3.297, 5.251, 19.664], [3.326, 9.02, 23.363], [6.828, 5.24, 21.976], [1.577, 10.167, 23.785], [6.946, 6.657, 19.395], [5.075, 10.167, 23.786], [1.573, 7.725, 23.738], [8.578, 4.913, 23.792], [6.013, 8.421, 16.784], [5.413, 1.775, 16.297], [6.826, 9.019, 23.365], [2.868, 7.428, 14.53], [1.576, 6.354, 22.268], [6.827, 10.487, 21.971], [3.324, 7.765, 21.783], [2.032, 8.148, 18.068], [8.594, 2.442, 16.982], [6.539, 2.037, 12.329], [7.389, 4.566, 12.375], [1.245, 10.229, 16.408], [7.625, 5.767, 13.593], [0.788, 6.526, 13.929], [7.068, 8.666, 13.882], [6.383, 5.557, 14.789], [4.725, 3.551, 19.702], [7.209, 10.113, 12.973], [5.059, 8.786, 10.352], [6.776, 1.128, 13.784], [9.617, 0.109, 14.079], [3.324, 0.676, 18.075], [7.719, 8.79, 15.525], [3.935, 8.856, 16.666], [3.937, 7.518, 10.854], [7.377, 6.759, 17.402], [5.435, 8.328, 14.579], [2.572, 9.746, 17.413], [3.612, 2.296, 15.757], [6.456, 3.282, 19.782], [9.804, 8.111, 17.17]]}, "structure_after_r2SCAN": {"cell_angstrom": [10.5, 10.5, 29.0], "elements": "O Si Si Si O O O Si O O O Si Si O Si O Si Si Si O Si O O Si O O O Si Si O O O O O Si O O Si O O Si O O O O Si O O Si O O O O Si O Si O O O Si Si O O Si O O O O O O O O O O O O O O O Hf O O O Hf O O O Hf O O Hf O Hf O O O O Hf O O O Hf O O Hf O O Hf Hf Hf O O O Hf O Hf O O O O O Hf Hf Hf Hf O O O Hf Hf O O Hf O O O Hf Hf Hf O Hf O O O In O O O Ge In Ge O O O O Ge O O O O Ge O O Ge O Ge O", "tags": "00111100000110111001000110100110001110100111110011010100111110001101111012212111111212121221211121122221122121122121221212122111122212221121222111111111111111111111111", "positions_angstrom": [[3.377, 3.662, 5.886], [4.443, 4.417, 6.869], [7.236, 6.666, 8.995], [5.264, 4.768, 15.699], [9.648, 8.867, 11.691], [2.445, 8.343, 11.117], [4.053, 10.207, 8.334], [3.452, 9.07, 7.331], [10.32, 10.194, 5.699], [0.429, 7.787, 6.982], [9.6, 4.135, 7.197], [2.677, 9.771, 11.888], [4.696, 10.231, 9.858], [0.727, 4.237, 5.242], [4.053, 7.889, 13.616], [5.293, 0.477, 14.468], [9.54, 8.605, 10.083], [1.226, 7.245, 8.331], [0.24, 4.218, 8.316], [3.524, 6.035, 9.866], [5.361, 7.169, 6.814], [0.87, 9.965, 8.154], [9.397, 2.346, 5.208], [10.404, 9.508, 12.997], [0.587, 1.405, 10.001], [4.699, 8.564, 6.427], [8.695, 1.669, 10.897], [9.644, 3.925, 5.61], [10.428, 0.563, 8.829], [7.475, 7.101, 12.73], [9.267, 10.058, 9.391], [4.219, 6.012, 6.747], [7.773, 5.666, 7.841], [6.551, 6.678, 5.822], [2.852, 3.138, 14.843], [6.888, 3.108, 9.966], [10.045, 3.756, 9.696], [0.819, 9.331, 6.654], [1.451, 3.302, 15.594], [2.749, 7.837, 8.169], [1.814, 3.294, 6.088], [8.289, 7.689, 9.623], [3.779, 4.519, 15.027], [7.345, 1.674, 15.173], [3.601, 9.367, 13.163], [1.784, 3.728, 12.074], [6.019, 4.172, 6.477], [0.948, 5.666, 8.427], [7.056, 1.69, 10.738], [6.096, 0.592, 9.981], [9.992, 1.498, 7.576], [2.657, 2.991, 13.232], [1.41, 1.772, 5.678], [3.744, 4.421, 9.938], [2.364, 9.515, 6.203], [7.235, 5.285, 6.332], [1.238, 10.27, 12.417], [4.893, 4.174, 11.069], [0.38, 7.84, 9.597], [10.096, 2.484, 10.714], [6.484, 4.37, 10.89], [4.112, 3.984, 8.394], [5.928, 7.349, 8.342], [10.37, 1.303, 5.994], [1.553, 5.295, 12.313], [0.327, 2.963, 12.055], [1.483, 3.366, 7.686], [0.195, 8.252, 14.028], [3.528, 0.261, 10.9], [6.682, 5.791, 10.209], [2.471, 3.637, 10.576], [8.346, 4.826, 5.215], [10.379, 5.402, 18.11], [3.316, 4.784, 21.786], [10.315, 10.033, 21.783], [8.381, 0.438, 19.96], [6.815, 7.312, 21.595], [8.729, 6.474, 19.928], [6.069, -0.403, 17.068], [0.876, 3.773, 17.42], [5.159, 0.535, 19.938], [1.673, 5.929, 20.0], [0.923, 5.949, 15.82], [10.316, 3.31, 23.171], [10.421, 2.089, 18.046], [8.564, 2.017, 23.543], [6.821, 1.736, 18.248], [1.566, 0.647, 22.065], [5.714, 3.45, 16.486], [5.065, 7.269, 23.551], [3.316, 3.309, 23.168], [4.92, 6.162, 16.534], [5.068, 0.646, 22.065], [4.512, 6.964, 12.361], [1.587, 0.638, 19.978], [9.384, 3.862, 16.434], [3.314, 2.058, 21.582], [9.251, 5.868, 16.442], [5.03, 5.817, 19.878], [1.57, 4.457, 23.602], [3.316, 10.031, 21.78], [8.566, 5.902, 22.082], [1.565, 2.016, 23.536], [0.038, 9.036, 19.176], [3.278, 1.508, 19.468], [8.566, 9.713, 23.599], [10.317, 4.786, 21.79], [6.71, -0.285, 19.013], [10.315, 8.566, 23.178], [10.222, 0.413, 19.18], [2.738, 5.011, 17.608], [5.066, 2.015, 23.537], [10.308, 2.062, 21.584], [2.793, 6.592, 16.418], [5.066, 4.456, 23.601], [9.852, 9.334, 15.922], [10.307, 7.313, 21.596], [8.563, 7.27, 23.557], [7.397, 4.204, 19.228], [6.814, 2.06, 21.583], [8.991, 0.026, 17.32], [8.565, 0.649, 22.068], [0.111, 7.095, 19.256], [5.068, 5.898, 22.079], [6.817, 3.308, 23.17], [6.401, 8.224, 18.701], [2.204, 3.125, 19.028], [9.159, 5.678, 14.318], [3.292, 4.835, 19.489], [3.316, 8.565, 23.174], [6.818, 4.785, 21.787], [1.567, 9.712, 23.596], [6.941, 6.234, 19.217], [5.065, 9.711, 23.597], [1.563, 7.27, 23.549], [8.568, 4.458, 23.603], [6.028, 8.048, 16.645], [5.38, 1.412, 16.198], [6.816, 8.564, 23.177], [2.888, 7.144, 14.426], [1.566, 5.899, 22.079], [6.817, 10.031, 21.783], [3.314, 7.309, 21.594], [2.048, 7.77, 17.954], [8.597, 2.064, 16.834], [6.518, 1.848, 12.268], [7.459, 4.362, 12.201], [1.21, 9.888, 16.385], [7.647, 5.517, 13.466], [0.799, 6.317, 13.806], [7.084, 8.421, 13.76], [6.396, 5.215, 14.627], [4.725, 3.133, 19.545], [7.23, 9.874, 12.86], [5.034, 8.698, 10.305], [6.767, 0.874, 13.677], [9.609, -0.104, 14.096], [3.392, 0.315, 17.867], [7.761, 8.441, 15.392], [3.94, 8.473, 16.534], [3.912, 7.432, 10.786], [7.386, 6.353, 17.235], [5.463, 8.065, 14.474], [2.593, 9.366, 17.288], [3.6, 1.957, 15.616], [6.454, 2.853, 19.621], [9.795, 7.711, 17.071]]}, "run_times": ["melt and quench of 2 cells with the learned potential PET-MAD, 64 runs (167 atoms): 2,345 to 8,513 s each on 4 vCPUs (AMD EPYC, Intel Xeon).", "r²SCAN relaxation, 126 runs (167 atoms): 116 to 744 s each on 16 vCPUs (AMD EPYC, Intel Xeon).", "HSE06 single point, 4 runs (167 atoms): 436 to 985 s each on 16 vCPUs (AMD EPYC, Intel Xeon).", "r²SCAN relaxation (167 atoms): 988 s on 16 vCPUs (Intel Xeon)."]}